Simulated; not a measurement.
{"formula": "Cu2CdSiS4", "space_group": "Pmn2_1", "property": "the gap in a hybrid made for molecules, with unscreened exchange at long range", "method": {"name": "a long-range corrected hybrid, starting from the crystal as relaxed in r²SCAN", "program": "dft", "settings": {"hybrid": "CAM-B3LYP"}, "run_in": "CAM-B3LYP", "as_run": ["The DFT code calculated the crystal as relaxed in r²SCAN, with no atom moved, in CAM-B3LYP, which has 19% exact exchange at short range and 65% at long range, with parameters fitted to molecules."], "in_general": "CAM-B3LYP (Yanai et al., 2004) and LC-ωPBE (Vydrov and Scuseria, 2006) lack a crystal's screening. Spin–orbit coupling and zero-point motion are left out. Allowing for those, in our tests CAM-B3LYP's gaps were 1 to 3 eV too wide in semiconductors and main-group oxides, and LC-ωPBE's 4 to 5, reaching 5 and 7 with partly filled d shells. CAM-B3LYP was within about 1 eV in alkali halides and alkaline-earth fluorides. The DFT code gives the levels and the moments. Our own scripts find the band edges, taking levels between the k-mesh's points from a like hybrid of shorter range."}, "notes": ["The DFT code calculated the crystal as relaxed in r²SCAN, with no atom moved, in CAM-B3LYP, which has 19% exact exchange at short range and 65% at long range, with parameters fitted to molecules."], "structure": {"cell": {"a": 7.611, "b": 6.44, "c": 6.239}, "sites": [["Cu", "4b", 0.2484, 0.1752, 0], ["Cd", "2a", 0, 0.3468, 0.4969], ["Si", "2a", 0, 0.6809, 0.9934], ["S", "2a", 0, 0.359, 0.9042], ["S", "2a", 0, 0.7086, 0.3361], ["S", "4b", 0.2238, 0.8405, 0.8653]], "relaxed_in": "r²SCAN", "starting_structure": "a calculated one from the Materials Project"}, "values": {"band_gap_by_CAM-B3LYP_in_eV": 5.14}, "notes_on_the_results": {"notes": ["Band gap (CAM-B3LYP): 5.14 eV, direct, at Γ. r²SCAN's own gap is 1.44 eV, and direct."]}, "run_times": {"this_calculation": ["CAM-B3LYP single point (16 atoms, 54 k-points): 1.9 min on 16 vCPUs (Intel Xeon).", "The DFT code, double-range-separated hybrid single point with band energies (16 atoms, 54 k-points, bands at 4 k-points): 3.0 min on 16 vCPUs (Intel Xeon).", "Together these used 79 vCPU-minutes."]}}